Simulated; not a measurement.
{"formula": "Mg8Pd2Al", "space_group": "C2/m", "property": "optical response and colour of a metal", "method": {"name": "r²SCAN", "program": "dft", "known_error": "In our tests on 21 metals, its reflectance near 633 nm missed the measured one by 4 percentage points in the median, but by 19 to 28 in copper, TiN and AuAl₂, and in an earlier test by 38 in VN."}, "notes": ["The spectrum is that of independent particles, without local fields or spin–orbit coupling. The free electrons' damping isn't calculated, but taken as 0.1 eV. The transitions between bands are smeared by 0.1 eV, and their lifetimes, which would smooth peaks and dips, are left out.", "A reflectance is a flat surface's at normal incidence, and the colour is that of its mirror reflection in daylight. They and ε are means over polarisations. The film is free-standing and has that mean ε, and the sunlight is AM1.5G. The sphere is far smaller than the wavelength, and a value for a range is a mean over photon energy.", "The lowest plasmon is taken as the first energy at which ε₁ rises through zero with an ε₂ under 2, or under 5 if that zero is sharp. The strongest peak of energy loss can lie far higher. Over 8 eV ε₁ often grazes zero, so the plasmon can be many eV wide, and another zero could have counted. Its energy hasn't been tested against measurement."], "structure": {"cell": {"a": 8.076, "b": 11.882, "c": 4.878, "beta": 104.33}, "sites": [["Mg", "4g", 0, 0.2451, 0], ["Mg", "4i", 0.3749, 0, 0.1823], ["Mg", "8j", 0.1917, 0.1298, 0.5793], ["Pd", "4h", 0, 0.3204, 0.5], ["Al", "2a", 0, 0, 0]], "relaxed_in": "r²SCAN", "starting_structure": "a calculated one from the Alexandria database"}, "values": {"unscreened_plasma_energy_of_free_electrons_eV": 5.28, "least_unscreened_plasma_energy_over_polarisations_eV": 4.93, "polarisation_of_plasmon_and_onset": "in the direction in which the crystal conducts best", "lowest_plasmon_eV": 10.33, "interband_onset_eV": null, "reflectance_percent": {"450 nm": 84, "550 nm": 84, "633 nm": 84, "650 nm": 84}, "permittivity_at_633_nm": {"ε1": -26, "ε2": 14}, "interband_ε2": {"0.5 eV": 125, "0.75 eV": 84, "1 eV": 71, "1.25 eV": 47, "1.5 eV": 32, "2 eV": 13, "3 eV": 3.7, "5 eV": 2.0}, "plasmonic_quality_−ε1/ε2_at_633_nm": 1.9, "colour_CIELAB": {"L*": 94, "a*": -1, "b*": 1, "C*": 1}, "sunlight_absorbed_by_an_opaque_piece_percent": 17, "daylight_through_a_10_nm_film_percent": 25, "width_of_hyperbolic_range_eV": 0.0, "absorption_of_a_small_sphere_in_water_um2_per_um3": {"400 to 700 nm": 10, "700 to 1350 nm": 1.9}, "mean_interband_ε2_from_800_to_2500_nm": 68}, "ground_state": {"method": "r²SCAN", "program": "dft", "energy_above_hull_meV_per_atom": 120, "magnetic_order": "none"}, "notes_on_the_results": {"notes": ["The free electrons' plasma energy is 5.28 eV (5.8 at 33° from c, 5.1 along b and 4.9 at 48° from a). The plasmon is given for light polarised in the direction in which the crystal conducts best. With the transitions between bands, the lowest plasmon lies at 10.33 eV, where that polarisation's ε₁ rises through zero and ε₂, with the free electrons' part, is 0.49.", "For light polarised in the direction in which the crystal conducts best, the ε₂ of the transitions between bands is already over 1 at 0.3 eV, the lowest energy that is looked at, so no onset is given. A clear window, in which it stays under 1 just above the plasmon, is looked for only where the plasmon lies under 5 eV.", "The absorption of a small sphere of it in water has no strong, clear peak between 0.5 and 5 eV, but rises to 263 μm² per μm³ by 5 eV. The sphere's plasmon needs ε₁ near −3.5 and a small ε₂."]}, "run_times": {"this_property": ["r²SCAN single point with independent-particle optics (11 atoms, 288 k-points, 137 bands, k·p interpolation between the k-points): 84 s on 16 vCPUs (Intel Xeon)."]}}